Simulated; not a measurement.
{"title": "On fluorinated monoclinic HfO₂(-111), with 18.3 F per nm², AlCl(CH₃)₂ hands one Cl to one Hf atom that has 2 already, and leaves with one of the surface's halogen atoms", "sort": "barrier of a ligand exchange", "process": "A model of a step in thermal atomic layer etching. Materials and reagents are varied systematically, so this pair needn't be a known or workable etch.", "equation": "F* + AlCl(CH₃)₂ → Cl* + AlF(CH₃)₂", "notation": "A star marks what is bound to the surface. Each gas is the one written molecule, though some would condense or form dimers, as those of Al and Ga do strongly.", "surface": "fluorinated monoclinic HfO₂(-111), with 18.3 F per nm². The reacting atom is one of the top Hf atoms, chosen for its bonds to F. Before any exchange it has 5 F and 3 O as neighbours, of which 1 F is terminal. Only paths that hand the ligand to that atom were searched. It already carries 2 Cl in place of as many of the surface's F, in the lowest form that a search with the potential and DFT's relaxations found. Before this step the metal atom has already moved 2.8 Å from its site.", "series": [{"series": "On fluorides and fluorinated surfaces, AlCl(CH₃)₂ hands one Cl to a metal atom that has 2 already, and leaves with one of the surface's halogen atoms", "what_changes": "the surface", "here": "fluorinated monoclinic HfO₂(-111), with 18.3 F per nm²"}, {"series": "On fluorinated monoclinic HfO₂(-111), with 18.3 F per nm², a reagent hands one Cl to one Hf atom that has 2 already, and leaves with one of the surface's halogen atoms", "what_changes": "the reagent", "here": "AlCl(CH₃)₂"}, {"series": "On fluorinated monoclinic HfO₂(-111), with 18.3 F per nm², AlCl(CH₃)₂ hands one Cl after another to one Hf atom", "what_changes": "the number that the atom has already", "here": 2}], "method": {"slab": "The slab was cut from the bulk crystal, with 3 trilayers, of which the lowest is held. Some of the top layer's O were each exchanged for two F, at places that were sought with the learned potential PET-MAD and ranked in r²SCAN+rVV10. That layer is an oxyfluoride, with about a quarter of the F below the surface. Its back has the same ending, which is held too. For this record DFT relaxed all but the 48 held atoms of the slab's 132 (Hf₃₆O₄₈Cl₂F₄₆), in a periodic cell of 11.87 by 12.09 Å at 114° (1.31 nm²) that is 30 Å high.", "dft": "Plane-wave PAW DFT, with a cutoff of 570 eV (around which the plane waves fade out), the Γ point alone, Gaussian smearing of 0.02 eV and a dipole correction. Each gas is one molecule in a box, at the same cutoff. Structures were converged on r²SCAN+rVV10's own forces, to 0.03 eV/Å unless a doubt says otherwise, by our optimiser, in which a learned potential only chooses the next point. Each energy is then a single point with a search for lower electronic states, magnetic ones included. The values in HSE06-D3(BJ), rev-vdW-DF2, RPBE and ωB97M-V are such single points on r²SCAN+rVV10's structures, and not those methods' own minima or saddles. RPBE has no dispersion term, so can put a state that dispersion binds, as it does a large adsorbed molecule, far too high.", "search": "Paths were searched with the potential PET-MAD (PET-MAD-S 1.6, learned from r²SCAN without spin), with D3(BJ) added. From 16 choices of reacting atoms it relaxed 217 poses with the bonds half made, tried to climb from 40 of them to saddles, and drove the bonds from 20 other starts, and found 34 paths, repeats included. The choices were of these sorts: Al goes to a terminal F that isn't bonded to that Hf atom; Al goes to a bridging F of the same Hf atom; Al goes to a bridging F that isn't bonded to that Hf atom. One of the lowest paths was then tried in DFT. A lower path, or another reaction altogether, may exist. Any barrier between the gas and the path's start wasn't searched for in DFT. Where a path's products lie above its saddle, it was ranked mostly by their energy in the potential.", "zero_point_terms": "They are harmonic, from the vibrations of 18 atoms at and around the reacting bonds, with all the others held."}, "known_errors": ["This sort missed our check against the temperatures at which chlorosilanes begin to exchange Cl for F on fluoride powders, which tests only an order. Over 14 cases, the path's highest point over the free reagent in r²SCAN+rVV10 put 16 of 22 like pairs (73%) in the measured order, where the mark was 75% and chance gives 50%. No other reagent or sort of surface was tested. Si(CH₃)₄, which doesn't react, lay above SiCl₄ on 5 of the 5 fluorides that have both values, where the mark was 5 of 6. No single step's measured barrier was found.", "A search with twice the effort and another seed led DFT to a highest saddle or a product over 0.1 eV lower in 8 of 28 repeated cases (by up to 1.19 eV), and to another sort of outcome in 3. On bare oxides alone, it found a lower one in 4 of 7. A finer k-mesh changed 14 cases' energies by 0.003 eV on average (0.4% of their mean size), and by at most 0.01.", "Molecules and crystals passed our check of the changes between like cases, against measured or tabulated enthalpies, which include the vibrations that these energies lack. r²SCAN+rVV10's mean errors, with their shares of the enthalpies' mean size, were 0.17 eV (5%) for 19 sublimations of halides, 0.10 eV (9%) for 13 gaseous dimers and adducts, 0.31 eV (33%) for 9 gas reactions that each exchange two to four F for Cl (half of it from InF₃ alone) and 0.33 eV (35%) for 4 reactions that form gaseous acetylacetonates. In the first two groups its values mostly lie above the enthalpies. On r²SCAN+rVV10's structures the four shares were 4, 8, 50 and 52% in HSE06-D3(BJ); 11, 10, 39 and 46% in rev-vdW-DF2; 43, 42, 41 and 53% in RPBE; 4, 5, 35 and 24% in ωB97M-V.", "Energies are electronic ones, extrapolated to no smearing, with no zero-point, thermal or entropy terms and no spin–orbit coupling. They hold for this slab and coverage, and the slab's size wasn't varied for this case.", "No deeper bound state was searched for in this case."], "reacting_bonds": {"site_and_mechanism": "Al goes to a bridging F of the same Hf atom", "bonds_to_form": ["Cl134–Hf112", "Al133–F124"], "bonds_to_break": ["Al133–Cl134"], "bonds_free_to_break_or_stay": ["F124–Hf104", "F124–Hf112"]}, "outcome": "No barrier was found along this path. DFT followed it downhill to the reacted state. It starts 0.10 eV below the reactants apart, with the gas's nearest atom 3.3 Å from one of the surface's. The gas can also stay whole, as the adsorbed complex, and the barrier from that is unknown. The step's largest rise is from the path's end to the products apart.", "values": [{"quantity": "barrier from the path's start to its end", "definition": "No saddle was found, in r²SCAN+rVV10. The other methods didn't test that.", "eV": {"r²SCAN+rVV10": 0.0}}, {"quantity": "largest rise", "definition": "Each method's own largest rise from one state to a later one, between the reactants and the products, among the states that it calculated. In r²SCAN+rVV10 it's from the path's end to the products apart.", "eV": {"r²SCAN+rVV10": 1.69, "HSE06-D3(BJ)": 1.6, "rev-vdW-DF2": 1.38, "RPBE": 0.5, "ωB97M-V": 1.7}, "agreement": "The slab's 4 methods with dispersion span 0.32 eV, or 19% of r²SCAN+rVV10's value.", "zero_point_term_to_add_eV": {"r²SCAN+rVV10": -0.06}}, {"quantity": "adsorption energy", "definition": "The energy of the adsorbed complex less that of the reactants apart. It's negative where the gas binds. That state is a chemically bound adduct, with Al133–F123 formed. Only places near the reacting sites were searched.", "eV": {"r²SCAN+rVV10": -1.34, "HSE06-D3(BJ)": -1.39, "rev-vdW-DF2": -1.16, "RPBE": -0.33, "ωB97M-V": -1.32}, "agreement": "The slab's 4 methods with dispersion agree on the sign, and span 0.23 eV, or 17% of r²SCAN+rVV10's value. RPBE, without dispersion, has the same sign as r²SCAN+rVV10.", "zero_point_term_to_add_eV": {"r²SCAN+rVV10": 0.05}}, {"quantity": "reaction energy", "definition": "The energy of the products apart less that of the reactants apart. It's negative where the step releases energy. The surface after was relaxed from this path's end, and may not be in its lowest form.", "eV": {"r²SCAN+rVV10": -0.04, "HSE06-D3(BJ)": -0.11, "rev-vdW-DF2": -0.08, "RPBE": 0.09, "ωB97M-V": -0.06}, "agreement": "The slab's 4 methods with dispersion agree on the sign, and span 0.07 eV. RPBE, without dispersion, has the opposite sign to r²SCAN+rVV10.", "zero_point_term_to_add_eV": {"r²SCAN+rVV10": 0.0}}, {"quantity": "reaction energy before anything leaves", "definition": "The energy of the path's end less that of the reactants apart.", "eV": {"r²SCAN+rVV10": -1.73, "HSE06-D3(BJ)": -1.71, "rev-vdW-DF2": -1.46, "RPBE": -0.41, "ωB97M-V": -1.75}, "agreement": "The slab's 4 methods with dispersion agree on the sign, and span 0.29 eV, or 17% of r²SCAN+rVV10's value. RPBE, without dispersion, has the same sign as r²SCAN+rVV10.", "zero_point_term_to_add_eV": {"r²SCAN+rVV10": 0.06}}, {"quantity": "desorption energy of what leaves", "definition": "The energy of the products apart less that of the path's end. It includes the surface's relaxation afterwards, and no barrier to it was searched for.", "eV": {"r²SCAN+rVV10": 1.69, "HSE06-D3(BJ)": 1.6, "rev-vdW-DF2": 1.38, "RPBE": 0.5, "ωB97M-V": 1.7}, "agreement": "The slab's 4 methods with dispersion agree on the sign, and span 0.32 eV, or 19% of r²SCAN+rVV10's value. RPBE, without dispersion, has the same sign as r²SCAN+rVV10.", "zero_point_term_to_add_eV": {"r²SCAN+rVV10": -0.06}}], "states": {"about": "All of these are r²SCAN+rVV10's, unless a key names another method. An atom's number is its place in the cell, and a bonded neighbour is any atom within about 1.3 times the sum of the covalent radii, which at a saddle can be a mere contact. Energies count from the surface before the step, with any arriving gas far away. A slab's gap and edges are those of the whole thin slab at its k-points, surface states and underside included, so they aren't the material's own. Where a molecule has no bound empty level, its LUMO is a state of its box. The dipole is the whole cell's, and is positive where its positive end is on top.", "in_order": [{"state": "the surface before the step", "is": "a minimum", "lengths_Å": {"F124–Hf104": 2.16, "F124–Hf112": 2.06}, "bonded_neighbours_Å": {"Hf104": "O109 1.97, O88 1.99, O83 2.05, O91 2.25, F117 2.08, F124 2.16, F127 2.37", "Hf112": "F124 2.06, F121 2.10, F126 2.17, O109 2.21, Cl132 2.31, Cl131 2.31", "F124": "Hf112 2.06, Hf104 2.16"}, "bader_charges_e": {"Hf104": 2.76, "Hf112": 2.65, "F124": -0.74}, "gap_eV": {"r²SCAN+rVV10": 4.09, "HSE06-D3(BJ)": 5.01}, "band_edges_from_the_vacuum_eV": {"r²SCAN+rVV10": {"highest_filled": -8.73, "lowest_empty": -4.64}, "HSE06-D3(BJ)": {"highest_filled": -9.36, "lowest_empty": -4.34}}, "dipole_e_Å": -0.09}, {"state": "the arriving gas", "is": "a molecule of AlC₂H₆Cl", "lengths_Å": {"Al133–Cl134": 2.11}, "bonded_neighbours_Å": {"Al133": "C139 1.94, C135 1.94, Cl134 2.11", "Cl134": "Al133 2.11"}, "bader_charges_e": {"Al133": 2.36, "Cl134": -0.85}, "homo_lumo_gap_eV": {"r²SCAN+rVV10": 5.82, "HSE06-D3(BJ)": 6.49}}, {"state": "the adsorbed complex", "is": "a minimum off the path, the lowest that was found with the gas whole, which may lie at another site", "energy_eV": -1.34, "lengths_Å": {"Al133–Cl134": 2.32, "Al133–F123": 1.85, "Cl134–Hf112": 2.54}, "bonded_neighbours_Å": {"Hf112": "F126 2.10, F124 2.14, F121 2.34, Cl131 2.32, Cl132 2.32, Cl134 2.54, O109 2.55", "F123": "Al133 1.85, Hf103 2.05", "Al133": "F123 1.85, C135 1.93, C139 1.93, Cl134 2.32", "Cl134": "Al133 2.32, Hf112 2.54"}, "bader_charges_e": {"Hf112": 2.61, "F123": -0.84, "Al133": 2.42, "Cl134": -0.75, "sum over the atoms from the gas": 0.19}, "gap_eV": {"r²SCAN+rVV10": 2.52, "HSE06-D3(BJ)": 3.45}, "dipole_e_Å": -0.06, "other_bonds_since_the_reactants": "F123–Al133 formed"}, {"state": "the path's start", "is": "no minimum, but the point from which DFT's free relaxation began, as the potential's search placed it", "energy_eV": -0.1, "lengths_Å": {"Cl134–Hf112": 5.51, "Al133–F124": 5.54, "Al133–Cl134": 2.11, "F124–Hf104": 2.16, "F124–Hf112": 2.07}}, {"state": "the path's end", "is": "a minimum", "energy_eV": -1.73, "lengths_Å": {"Cl134–Hf112": 2.33, "Al133–F124": 1.86, "Al133–Cl134": 3.0, "F124–Hf104": 2.05, "F124–Hf112": 3.81}, "bonded_neighbours_Å": {"Hf104": "O109 1.97, O88 1.99, O83 2.11, O91 2.27, F124 2.05, F117 2.11, F127 2.43", "Hf112": "F126 2.15, F121 2.19, Cl132 2.30, Cl131 2.32, Cl134 2.33, O109 2.48", "F124": "Al133 1.86, Hf104 2.05", "Al133": "F129 1.86, F124 1.86, C135 1.93, C139 1.95", "Cl134": "Hf112 2.33"}, "bader_charges_e": {"Hf104": 2.76, "Hf112": 2.56, "F124": -0.83, "Al133": 2.46, "Cl134": -0.62}, "gap_eV": {"r²SCAN+rVV10": 2.51, "HSE06-D3(BJ)": 3.46}, "dipole_e_Å": -0.02, "other_bonds_since_the_reactants": "Hf98–F121 and F129–Al133 formed"}, {"state": "the surface after the step", "is": "a minimum", "lengths_Å": {"Cl134–Hf112": 2.49}, "bonded_neighbours_Å": {"Hf104": "O109 1.97, O88 1.99, O83 2.05, O91 2.26, F117 2.08, F127 2.37, Cl134 2.62", "Hf112": "F121 2.10, F126 2.18, O109 2.22, Cl132 2.30, Cl131 2.31, Cl134 2.49", "Cl134": "Hf112 2.49, Hf104 2.62"}, "bader_charges_e": {"Hf104": 2.71, "Hf112": 2.59, "Cl134": -0.62}, "gap_eV": {"r²SCAN+rVV10": 4.1, "HSE06-D3(BJ)": 5.03}, "band_edges_from_the_vacuum_eV": {"r²SCAN+rVV10": {"highest_filled": -8.71, "lowest_empty": -4.61}, "HSE06-D3(BJ)": {"highest_filled": -9.33, "lowest_empty": -4.3}}, "dipole_e_Å": -0.04, "other_bonds_since_the_reactants": "Hf104–Cl134 formed"}, {"state": "the leaving gas", "is": "a molecule of AlC₂H₆F", "lengths_Å": {"Al133–F124": 1.66}, "bonded_neighbours_Å": {"F124": "Al133 1.66", "Al133": "F124 1.66, C135 1.94, C139 1.94"}, "bader_charges_e": {"F124": -0.89, "Al133": 2.41}, "homo_lumo_gap_eV": {"r²SCAN+rVV10": 6.15, "HSE06-D3(BJ)": 6.68}}]}, "structures": {"about": "Positions in Å of the reacting groups and the atoms that hold them, with the vacuum along +z. The minima and saddles are r²SCAN+rVV10's. The slab is periodic in its plane, so two bonded atoms may be printed a cell apart.", "the path's start": "O83 5.13 10.21 12.64; O88 7.12 11.05 14.31; O91 3.08 11.01 13.82; Hf104 5.18 10.77 14.61; O109 4.69 12.65 14.95; Hf112 4.41 12.86 17.14; F117 3.98 9.24 15.37; F121 3.12 14.23 16.20; F124 5.40 11.09 16.73; F126 2.67 11.90 16.25; F127 6.26 8.66 14.62; F129 4.94 7.41 16.88; Cl131 5.77 14.60 17.81; Cl132 3.55 12.20 19.17; Al133 6.03 9.58 22.03; Cl134 6.57 11.63 22.05; C135 7.47 8.30 22.15; H136 7.13 7.27 22.11; H137 8.20 8.45 21.35; H138 8.03 8.43 23.09; C139 4.14 9.19 21.87; H140 3.90 8.16 22.17; H141 3.53 9.87 22.47; H142 3.81 9.31 20.84", "the path's end": "O83 5.14 10.25 12.68; O88 7.14 11.04 14.45; O91 3.09 11.05 13.87; Hf104 5.18 10.80 14.72; O109 4.59 12.58 15.32; Hf112 3.92 13.54 17.51; F117 3.95 9.18 15.27; F121 2.98 14.70 15.91; F124 5.61 10.23 16.64; F126 2.42 12.40 16.47; F127 6.26 8.63 14.52; F129 5.17 7.66 16.85; Cl131 5.69 15.03 17.57; Cl132 2.44 14.49 18.99; Al133 5.12 9.09 18.03; Cl134 4.85 11.93 18.92; C135 6.64 8.90 19.21; H136 7.05 7.88 19.19; H137 7.45 9.57 18.93; H138 6.37 9.12 20.25; C139 3.22 9.17 18.41; H140 2.74 8.19 18.28; H141 3.05 9.47 19.45; H142 2.67 9.88 17.79"}, "run_times": ["search for low forms with the learned potential PET-MAD and D3(BJ), 3 runs (132 atoms): 1,632 to 2,931 s each on 16 vCPUs (AMD EPYC).", "r²SCAN+rVV10 relaxation, with the learned potential PET-MAD choosing the steps, 13 runs (132 to 142 atoms): 49 to 317 s each on 16 vCPUs (AMD EPYC, Intel Xeon).", "r²SCAN+rVV10 single point, with a search for lower electronic states, 15 runs (132 to 142 atoms): 139 to 506 s each on 16 vCPUs (AMD EPYC, Intel Xeon, Intel Xeon 6975P-C).", "search for a molecule's low forms with the learned potential OrbMol-v2, 2 runs (10 atoms): 18 to 21 s each on 8 vCPUs (AMD EPYC).", "search for the step's paths with the learned potential PET-MAD and D3(BJ) (142 atoms): 7,429 s on 16 vCPUs (AMD EPYC).", "r²SCAN+rVV10 relaxation of a molecule in the DFT code, with the learned potential PET-MAD choosing the steps, 3 runs (10 atoms): 19 to 27 s each on 8 vCPUs (AMD EPYC).", "r²SCAN+rVV10 single point of a molecule in the DFT code, with a search for lower electronic states, 5 runs (10 atoms): 26 to 54 s each on 8 vCPUs (AMD EPYC).", "r²SCAN+rVV10 search for saddles and their ends in the DFT code, with the learned potential PET-MAD choosing the steps (142 atoms): 870 s on 16 vCPUs (Intel Xeon).", "rev-vdW-DF2 single point of a molecule in the DFT code, with a search for lower electronic states, 4 runs (10 atoms): 18 to 37 s each on 8 vCPUs (AMD EPYC).", "RPBE single point of a molecule in the DFT code, with a search for lower electronic states, 4 runs (10 atoms): 11 to 17 s each on 8 vCPUs (AMD EPYC).", "HSE06-D3(BJ) single point of a molecule in the DFT code, with a search for lower electronic states, 4 runs (10 atoms): 29 to 41 s each on 8 vCPUs (AMD EPYC).", "ωB97M-V single point of a molecule in the DFT code, with a search for lower electronic states, 2 runs (10 atoms): 50 to 100 s each on 8 vCPUs (AMD EPYC).", "rev-vdW-DF2 single point, with a search for lower electronic states, 4 runs (132 atoms): 74 to 325 s each on 16 vCPUs (AMD EPYC, Intel Xeon).", "RPBE single point, with a search for lower electronic states, 4 runs (132 atoms): 55 to 87 s each on 16 vCPUs (AMD EPYC, Intel Xeon).", "HSE06-D3(BJ) single point, with a search for lower electronic states (132 atoms): 640 s on 16 vCPUs (AMD EPYC).", "ωB97M-V single point, with a search for lower electronic states (132 atoms): 3,716 s on 16 vCPUs (Intel Xeon).", "rev-vdW-DF2 single points on 3 structures in the DFT code, with a search for lower electronic states (142 atoms): 369 s on 16 vCPUs (Intel Xeon).", "RPBE single points on 3 structures in the DFT code, with a search for lower electronic states (142 atoms): 633 s on 16 vCPUs (Intel Xeon).", "HSE06-D3(BJ) single points on 3 structures in the DFT code, with a search for lower electronic states (142 atoms): 106 s on one H100.", "ωB97M-V single points on 3 structures in the DFT code, with a search for lower electronic states (142 atoms): 191 s on one H100.", "r²SCAN+rVV10 force constants by finite differences in the DFT code, 4 runs (132 to 142 atoms): 668 to 6,733 s each on 16 vCPUs (AMD EPYC, Intel Xeon, Intel Xeon 6975P-C).", "r²SCAN+rVV10 force constants by finite differences in the DFT code, 2 runs (10 atoms): 241 to 374 s each on 8 vCPUs (AMD EPYC).", "HSE06-D3(BJ) single point, with a search for lower electronic states, 2 runs (132 atoms): 24 s each on one H200.", "ωB97M-V single point, with a search for lower electronic states, 3 runs (132 atoms): 54 to 68 s each on one H200.", "HSE06-D3(BJ) single point, with a search for lower electronic states (132 atoms): 28 s on one H100.", "r²SCAN+rVV10 relaxation of a molecule in the DFT code, with the learned potential OrbMol-v2 choosing the steps, 2 runs (10 atoms): 19 to 28 s each on 16 vCPUs (AMD EPYC).", "a run of the DFT code that needed more memory, 2 runs (10 atoms): 33 to 49 s each on 8 vCPUs (AMD EPYC).", "ωB97M-V single point of a molecule in the DFT code, with a search for lower electronic states, 2 runs (10 atoms): 17 to 19 s each on one H200."]}